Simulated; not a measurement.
{"material": "amorphous Hf₀.₈Y₀.₂O₁.₉ on Si₃Ge", "family": "amorphous insulators on silicon, germanium and other cubic channels", "design": {"channel": "Si3Ge", "host": "Hf", "guest": "Y", "share": 0.2, "nitrogen": 0}, "what": "one cell of amorphous Hf₀.₈Y₀.₂O₁.₉", "formula": "Hf24Y6O57", "method": "Quenched from the melt with the learned potential PET-MAD, which also gave the vibrations, and relaxed with its cell in r²SCAN (our DFT code). The gap with vibrations is from one snapshot, so its difference from the gap at rest is noisy. A gap is at Γ. It passes over one filled level for every 20 anions, and up to as many empty ones that are spread over fewer than ten atoms. The optical permittivity is from r²SCAN in VASP.", "check_against_measurements": {"summary": "This method failed its check, against internal photoemission from one group on 12 channels and photoemission from seven groups on silicon. Between channels, a change in the insulator's conduction edge over the channel's valence edge was 0.68 eV off (root mean square), where 0.5 was allowed and predicting no change gives 0.70. A change of insulator was 0.69 eV off for electrons, against 0.64, and 0.87 for holes, against 0.92. Without silica, both were about twice as far off as predicting no change. Against internal photoemission, the conduction edges of insulators other than silica lay 0.5 eV too low on silicon, on average, and 0.5 eV too high on germanium. Barriers for holes were 0.7 eV too high on average, and Al₂O₃'s and HfO₂'s on silicon 0.9 to 2.3 eV too high. Nine of the alloy channels weren't compared, SiGe among them. The channel's gap, which the barrier for electrons subtracts, is unchecked, as are the density, the permittivity and the bonds.", "properties": {}}, "caveats": ["By our own rule, a cell is partly crystallised if its cations' strongest Bragg peak is over half a perfect crystal's. Glassy ones have 0.15 to 0.4 of it, and some lie between.", "The hybrid's gaps of these glasses can miss those of real films by about 2 eV either way. Silica's is 9.9 eV against a measured 8.9 (Afanas'ev and Stesmans, 2000)."], "quench_ps": 14.4, "partly_crystallised": true, "density_g_cm3": 8.014, "optical_permittivity_zz": 3.833, "gap_ev": {"r2scan": 4.673, "hse06": 5.712, "dielectric_dependent_pbe0": 6.562, "dielectric_dependent_pbe0_with_vibrations": 6.389}, "cations": {"Hf": {"anions_around": 6.042, "median_bond_angstrom": 2.083}, "Y": {"anions_around": 6.667, "median_bond_angstrom": 2.287}}, "largest_force_left_ev_angstrom": 0.036, "structure_from_learned_potential": {"lattice_angstrom": [[10.58, 0.0, 0.0], [0.0, 10.58, 0.0], [0.0, 0.0, 10.58]], "sites_fractional": [["O", 0.2761, 0.6387, 0.6353], ["O", 0.0726, 0.4082, 0.4989], ["Hf", 0.2231, 0.4297, 0.3724], ["O", 0.8786, 0.6184, 0.1225], ["Hf", 0.8756, 0.0582, 0.2184], ["O", 0.9917, 0.0574, 0.0702], ["Hf", 0.4938, 0.5651, 0.2283], ["O", 0.114, 0.3854, 0.7809], ["O", 0.8507, 0.3192, 0.5282], ["Hf", 0.9255, 0.6758, 0.2968], ["O", 0.8184, 0.7766, 0.4322], ["O", 0.5822, 0.4818, 0.6372], ["Hf", 0.5133, 0.268, 0.2075], ["O", 0.3364, 0.6115, 0.3643], ["Hf", 0.968, 0.4321, 0.6644], ["O", 0.4731, 0.1304, 0.0697], ["O", 0.9533, 0.5817, 0.7913], ["O", 0.8546, 0.9295, 0.6518], ["O", 0.4952, 0.7491, 0.5508], ["O", 0.5776, 0.5736, 0.4053], ["O", 0.8955, 0.2856, 0.7591], ["O", 0.8856, 0.7976, 0.9111], ["O", 0.9568, 0.3865, 0.0196], ["O", 0.1024, 0.5677, 0.2728], ["O", 0.3212, 0.8966, 0.273], ["Hf", 0.6651, 0.1013, 0.9574], ["Hf", 0.9763, 0.926, 0.4938], ["Y", 0.0181, 0.217, 0.9203], ["Hf", 0.8651, 0.7334, 0.7131], ["O", 0.3464, 0.4025, 0.5083], ["O", 0.9949, 0.1142, 0.5737], ["O", 0.4558, 0.4545, 0.8488], ["Hf", 0.3067, 0.7265, 0.959], ["O", 0.0656, 0.7957, 0.3549], ["O", 0.629, 0.7093, 0.2191], ["O", 0.1789, 0.248, 0.3504], ["Y", 0.2475, 0.0548, 0.3832], ["Hf", 0.2016, 0.8036, 0.6651], ["Y", 0.3218, 0.0712, 0.8788], ["O", 0.5485, 0.0371, 0.8136], ["Hf", 0.4711, 0.9606, 0.1588], ["Hf", 0.7427, 0.7617, 0.0649], ["O", 0.0368, 0.0465, 0.3403], ["O", 0.8279, 0.5129, 0.3402], ["O", 0.6018, 0.948, 0.5427], ["O", 0.3518, 0.908, 0.0142], ["O", 0.378, 0.3953, 0.2389], ["O", 0.3753, 0.6781, 0.1327], ["Hf", 0.2764, 0.3804, 0.8665], ["O", 0.2341, 0.5475, 0.961], ["O", 0.6611, 0.1767, 0.6041], ["Hf", 0.9961, 0.2371, 0.4234], ["O", 0.4552, 0.7235, 0.8369], ["O", 0.7156, 0.1504, 0.1454], ["Hf", 0.2172, 0.7322, 0.258], ["O", 0.6248, 0.9119, 0.0411], ["O", 0.6827, 0.6092, 0.9666], ["O", 0.8665, 0.8577, 0.1841], ["O", 0.0211, 0.7653, 0.6074], ["O", 0.1322, 0.7693, 0.0856], ["O", 0.6749, 0.7443, 0.7327], ["O", 0.8105, 0.0561, 0.4084], ["O", 0.8283, 0.078, 0.8653], ["Hf", 0.0361, 0.9008, 0.9699], ["O", 0.6276, 0.2919, 0.3686], ["Y", 0.5392, 0.2863, 0.7319], ["O", 0.6016, 0.4292, 0.1496], ["Hf", 0.6307, 0.7863, 0.4136], ["O", 0.3455, 0.9206, 0.7181], ["Y", 0.0284, 0.5708, 0.9777], ["O", 0.2248, 0.2428, 0.9764], ["O", 0.6023, 0.9363, 0.3036], ["O", 0.1157, 0.026, 0.8571], ["O", 0.1529, 0.7774, 0.8497], ["Hf", 0.5833, 0.588, 0.8173], ["Hf", 0.8322, 0.1241, 0.6767], ["Y", 0.8111, 0.4016, 0.1553], ["Hf", 0.4225, 0.5691, 0.5423], ["O", 0.1717, 0.9392, 0.5314], ["Hf", 0.6285, 0.0988, 0.4277], ["O", 0.9113, 0.2515, 0.2587], ["O", 0.351, 0.2357, 0.7578], ["O", 0.644, 0.2728, 0.901], ["O", 0.8243, 0.5614, 0.6007], ["Hf", 0.5292, 0.8778, 0.7055], ["O", 0.4502, 0.1185, 0.321], ["Hf", 0.7205, 0.4494, 0.4822]]}, "structure_after_r2scan": {"lattice_angstrom": [[10.646, 0.077, 0.083], [0.077, 10.406, -0.069], [0.083, -0.069, 10.718]], "sites_fractional": [["O", 0.2759, 0.6457, 0.6324], ["O", 0.0745, 0.4104, 0.5033], ["Hf", 0.2247, 0.4305, 0.377], ["O", 0.881, 0.6146, 0.1205], ["Hf", 0.8794, 0.0604, 0.2169], ["O", 0.9946, 0.0586, 0.0679], ["Hf", 0.4951, 0.567, 0.2312], ["O", 0.1113, 0.3991, 0.787], ["O", 0.8525, 0.3204, 0.5311], ["Hf", 0.9281, 0.6727, 0.293], ["O", 0.8195, 0.7775, 0.4273], ["O", 0.5825, 0.4827, 0.6357], ["Hf", 0.5147, 0.2678, 0.2133], ["O", 0.3375, 0.615, 0.3667], ["Hf", 0.9666, 0.435, 0.6649], ["O", 0.4781, 0.1305, 0.076], ["O", 0.9404, 0.5816, 0.7939], ["O", 0.8487, 0.9305, 0.6476], ["O", 0.4955, 0.7529, 0.5483], ["O", 0.5792, 0.575, 0.4052], ["O", 0.9, 0.2864, 0.758], ["O", 0.8839, 0.7996, 0.9126], ["O", 0.9548, 0.3801, 0.0189], ["O", 0.1053, 0.5646, 0.2755], ["O", 0.3207, 0.8968, 0.2713], ["Hf", 0.6651, 0.1038, 0.9556], ["Hf", 0.9763, 0.9234, 0.4914], ["Y", 0.0168, 0.2119, 0.9158], ["Hf", 0.8609, 0.7359, 0.7132], ["O", 0.3483, 0.4028, 0.5092], ["O", 0.9915, 0.1128, 0.5705], ["O", 0.4494, 0.4573, 0.843], ["Hf", 0.3069, 0.722, 0.9619], ["O", 0.0645, 0.7953, 0.3536], ["O", 0.6304, 0.7097, 0.2184], ["O", 0.1801, 0.2481, 0.3513], ["Y", 0.2493, 0.0537, 0.3866], ["Hf", 0.1965, 0.8095, 0.6718], ["Y", 0.3211, 0.0674, 0.879], ["O", 0.5471, 0.0374, 0.8148], ["Hf", 0.4719, 0.9568, 0.1575], ["Hf", 0.7451, 0.7595, 0.0645], ["O", 0.0381, 0.0465, 0.34], ["O", 0.8286, 0.5127, 0.3399], ["O", 0.6054, 0.9493, 0.5433], ["O", 0.3529, 0.9073, 0.0155], ["O", 0.3793, 0.3968, 0.2434], ["O", 0.3781, 0.6774, 0.1328], ["Hf", 0.2733, 0.379, 0.8661], ["O", 0.2343, 0.5423, 0.9715], ["O", 0.6619, 0.1812, 0.6021], ["Hf", 0.9973, 0.238, 0.4232], ["O", 0.453, 0.7232, 0.8365], ["O", 0.7259, 0.1574, 0.1366], ["Hf", 0.2179, 0.7306, 0.258], ["O", 0.6267, 0.912, 0.0415], ["O", 0.6792, 0.6095, 0.9667], ["O", 0.8694, 0.8583, 0.1803], ["O", 0.0199, 0.766, 0.6114], ["O", 0.1341, 0.7683, 0.0885], ["O", 0.6712, 0.744, 0.7341], ["O", 0.809, 0.0557, 0.4023], ["O", 0.827, 0.0793, 0.8623], ["Hf", 0.036, 0.8951, 0.9728], ["O", 0.6329, 0.2944, 0.3684], ["Y", 0.5343, 0.2848, 0.7304], ["O", 0.6015, 0.4288, 0.1511], ["Hf", 0.6331, 0.7874, 0.4122], ["O", 0.3446, 0.9215, 0.7182], ["Y", 0.0283, 0.5634, 0.9707], ["O", 0.2209, 0.2384, 0.9722], ["O", 0.6007, 0.9378, 0.3038], ["O", 0.1158, 0.0143, 0.8536], ["O", 0.1537, 0.7657, 0.8546], ["Hf", 0.5833, 0.5862, 0.8181], ["Hf", 0.83, 0.1268, 0.6752], ["Y", 0.8104, 0.3968, 0.1558], ["Hf", 0.4237, 0.5718, 0.5422], ["O", 0.1712, 0.9372, 0.5311], ["Hf", 0.6287, 0.0998, 0.4289], ["O", 0.9145, 0.2539, 0.2623], ["O", 0.3472, 0.2323, 0.7564], ["O", 0.6405, 0.2756, 0.895], ["O", 0.8239, 0.5659, 0.5988], ["Hf", 0.5279, 0.8776, 0.7028], ["O", 0.451, 0.1232, 0.3284], ["Hf", 0.7217, 0.45, 0.4818]]}, "run_times": ["r²SCAN and HSE06 on the channel's crystal in our DFT code (8 atoms): 120 s on 16 vCPUs (Intel Xeon).", "melt, quench and vibrations of the glass with PET-MAD, 6 runs (87 atoms): 1,227 to 1,283 s each on 4 vCPUs (AMD EPYC).", "r²SCAN relaxation of the glass in our DFT code, 6 runs (87 atoms): 89 to 566 s each on 16 vCPUs (AMD EPYC, Intel Xeon).", "levels of the glass in our DFT code, once with HSE06 and twice with dielectric-dependent PBE0, 6 runs (87 atoms): 328 to 394 s each on 16 vCPUs (AMD EPYC).", "melt and quench of the insulator on the channel with PET-MAD, 10 runs (220 atoms): 498 to 1,684 s each on 16 vCPUs (AMD EPYC, Intel Xeon).", "r²SCAN relaxation of the stack in our DFT code, 10 runs (220 atoms): 147 to 300 s each on 16 vCPUs (AMD EPYC, Intel Xeon)."]}